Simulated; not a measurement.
{"formula": "TiGe2", "space_group": "Fddd", "property": "dilute substitutional solute", "of": {"solute": "B", "on_the_site_of": "Ge"}, "method": {"name": "r²SCAN supercell, relaxed in a fixed cell and corrected for its strain", "program": "dft", "known_error": "In pure non-magnetic metals, plain r²SCAN missed 22 measured heats of solution by 0.13 eV on average and up to 0.5, 32 changes of volume by 0.6 Å³ and up to 3.8, with transition metals' the worst, and 18 bindings with a vacancy by 0.07 eV and up to 0.2, and all three heats at saturation were 0.3 to 0.7 eV too high; no compound was checked."}, "notes": ["One atom of B took the place of one of Ge in a supercell of 48 atoms that repeats every 10.0 Å, and the atoms were relaxed in the fixed cell.", "No site between the atoms was calculated, and B usually prefers one in a metal. Each relaxation kept its starting symmetry, so a lower form with less would have been missed. Zero-point motion and the entropy of vibrations are left out.", "The remaining notes are on the crystal's structure and ground state.", "A real form can lie above another if it is made at high pressure or temperature. DFT can also misrank two forms, as r²SCAN puts rutile above anatase, and hcp Co above bcc."], "caution": "The crystal's structure or ground state is in some doubt; see the notes after the results.", "structure": {"origin_choice": 2, "cell": {"a": 5.031, "b": 8.618, "c": 8.755}, "sites": [["Ti", "8a", 0.125, 0.125, 0.125], ["Ge", "16f", 0.125, 0.4572, 0.125]], "relaxed_in": "r²SCAN", "starting_structure": "a calculated one from the Materials Project"}, "values": {"replaces": "Ge", "heat_of_solution_from_its_element_eV": 1.75, "chemical_potential_of_the_replaced_atom_for_that_heat_from_its_element_eV": 0.0, "heat_of_solution_at_saturation_eV": 2.76, "change_of_volume_Å3_per_solute_atom": -8.4}, "ground_state": {"method": "r²SCAN", "program": "dft", "energy_above_hull_meV_per_atom": 48, "magnetic_order": "none"}, "notes_on_the_results": {"notes": ["Its heat of solution on Ge is 1.75 eV, counted from α-rhombohedral B (space group R-3m). That is for the growth of the host that favours the solute most, with a chemical potential, counted from the element at 0 K, of 0.00 eV for Ge, in equilibrium with solid Ti₅Ge₄ from the Materials Project. At saturation the heat on Ge is 2.76 eV, with chemical potentials, counted from the elements at 0 K, of −1.01 eV for B and 0.00 eV for Ge, in equilibrium with solid TiB₂ from the Materials Project. The higher that is, the less dissolves there. The other elements' sites weren't calculated, and may be cheaper. The host lies 48 meV per atom above its competing phases, which set the chemical potentials. Its own atoms' are on average that much higher, and one element's may be several times that, which would shift the heats.", "Relaxing moves the nearest atoms: 5 Ti by 0.05 Å inwards on average; 5 Ge by 0.03 to 0.21 Å inwards. By the cell's stress and the host's bulk modulus, each atom of B would shrink the crystal by 8.4 Å³, or 53% of a mean atom's volume. For the fixed cell's strain, 0.02 eV has been taken off its energy there. No moment was put on the solute.", "The remaining notes are on the crystal's structure and ground state.", "Another structure of this formula, one built by analogy with a form of HfGe₂, in space group Cmcm, lies 10 meV per atom below the crystal."]}, "run_times": {"this_property": ["Choice of a supercell: 3 s on 16 vCPUs (AMD EPYC).", "r²SCAN single point, 3 runs (6 atoms, 12×12×12 k-mesh): 22 to 30 s each on 4 vCPUs (AMD EPYC), summing to 79 s.", "r²SCAN single point, 2 runs (48 atoms): 61 s (3×3×3 k-mesh, spin-polarised) and 2.6 min (6×6×6 k-mesh) on 16 vCPUs (AMD EPYC).", "r²SCAN relaxation in a fixed cell, 2 runs (48 atoms, 3×3×3 k-mesh): 42 s (4 steps) and 65 s (6 steps) on 16 vCPUs (AMD EPYC).", "Together these used 92 vCPU-minutes.", "Its runs, timed or not, include those on the perfect crystal, but not any shared ones behind its elements' energies and its competing phases."]}}